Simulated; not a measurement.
{"formula": "PbO", "space_group": "P4/nmm", "property": "relaxed structure and ground state", "method": {"name": "LDA", "program": "dft", "in_general": "The crystal is relaxed with density functional theory in a plane-wave PAW code, using LDA, the local density approximation, with spin. DFT starts from a learned potential's guess (PET-MAD or PET-OMat) where that lies near the starting structure, and from the starting structure too where the guess goes far. A few collinear magnetic orders are tried wherever a moment survives, and the relaxation keeps the starting symmetry unless such an order lowers it. All this is at 0 K, for perfectly ordered crystals, without zero-point energy, spin–orbit coupling, a Hubbard U or long-range dispersion forces.", "caveats": ["Spin–orbit coupling, which is left out, may narrow or close this gap. In our tests on 186 insulators with lead, pooled over methods from PBE and r²SCAN to hybrids and G₀W₀, it took 0.3 eV off the gap in the median, and up to 1.4.", "Its PAW files were made for PBE, and in tests two programs' LDA formation energies typically differed by 0.01 eV per atom, and by 0.02 in oxides."]}, "structure": {"origin_choice": 2, "cell": {"a": 3.944, "c": 4.891}, "sites": [["Pb", "2c", 0.25, 0.25, 0.2409], ["O", "2a", 0.75, 0.25, 0]], "relaxed_in": "LDA", "starting_structure": "a measured one from the Crystallography Open Database", "before_relaxation": {"space_group": "P4/nmm", "origin_choice": 2, "cell": {"a": 3.974, "c": 5.022}, "sites": [["Pb", "2c", 0.25, 0.25, 0.2356], ["O", "2a", 0.75, 0.25, 0]]}}, "values": {"volume_Å3_per_atom": 19.02, "density_g_per_cm3": 9.74, "formation_energy_eV_per_atom": -1.289, "band_gap_eV": 1.05, "least_direct_gap_eV": 2.18, "magnetic_order": "none"}, "measured": ["Measured at 295 K: a = 3.974 Å and c = 5.022 Å (Boher et al., Journal of Solid State Chemistry, 1985; COD 9012701). The relaxed volume is 4.1% smaller. In the measured cell, the relaxed fractional coordinates put every atom within 0.03 Å of its measured place."], "notes_on_the_results": {"notes": ["Relaxed PbO: space group P4/nmm, 4 atoms in the primitive cell, 19.02 Å³ per atom, 9.74 g/cm³", "Neighbours: Pb has 4 O at 2.30 Å [PbO₄, all to one side, with angles of 75 and 118°]. O has 4 Pb at 2.30 Å. The shortest Pb–Pb distance is 3.65 Å.", "The strongest bonds, judged by their lengths, form layers, and the shortest contact between those is Pb–Pb at 3.77 Å.", "Formation energy: −1.289 eV per atom, from fcc Pb (space group Fm-3m) and O₂ molecules.", "Magnetism: no moments survive from a start with parallel spins.", "Band gap (LDA): 1.05 eV, indirect, from a point near k = (0.08, 0.08, 0) to M. The least direct gap is 2.18 eV, at M. Spin–orbit coupling, which is left out, may narrow or close this gap. In our tests on 186 insulators with lead, pooled over methods from PBE and r²SCAN to hybrids and G₀W₀, it took 0.3 eV off the gap in the median, and up to 1.4. Here k is in the reciprocal axes of the conventional cell."]}, "run_times": {"this_calculation": ["LDA single point (4 atoms, 96 k-points, spin-polarised): 3 s on 4 vCPUs (AMD EPYC).", "LDA relaxation, 3 runs (4 atoms): from 7 s (490 k-points, 6 steps) to 12 s (96 k-points, 11 steps) on 4 vCPUs, summing to 27 s.", "LDA single point with band energies, 2 runs (4 atoms, 108 k-points): 2 s (bands at 99 k-points) and 2 s (bands at 10 k-points) on 4 vCPUs (AMD EPYC).", "Together these used 2.3 vCPU-minutes."]}}